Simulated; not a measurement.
{"title": "A matched pair for the selective deposition of HfO₂: Hf(OtBu)₄, with no inhibitor, on Cu(111) and on bare Al₂O₃", "precursor": "Hf(OtBu)₄ [tetrakis(tert-butoxo)hafnium]", "series": ["Selective deposition: each precursor, with no inhibitor, on two surfaces. The first is bare Cu(111), and the second is bare amorphous Al₂O₃", "Selective deposition: Hf(OtBu)₄ [tetrakis(tert-butoxo)hafnium], with no inhibitor, on two surfaces. The first is bare Cu(111), and the second is each member in turn"], "method": "Plane-wave PAW DFT, on periodic slabs. Learned potentials quenched any glass and proposed the poses and paths, and r²SCAN+rVV10 refined the lowest, so it gives the structures, bond lengths and charges. The other functionals' energies are single points on those structures, with hybrids only where the slab has a gap. A lower pose or path may exist, and only a few sorts of first reaction were searched.", "known_errors": "Such calculations failed our test of whether they predict a measured selectivity. A kinetic rule, which we fixed beforehand, turned their energies into a call of growth on one surface, on the other, or with no selectivity. It was right for 22 of 50 published cases (44%), where always saying “no selectivity” is right for 25. Of the 25 selective cases it got 6 and had 3 backwards, and it called 9 of the other 25 selective. Where all the functionals agreed it was right for 19 of 38. On 24 further cases it got 11, as does that same guess. This tests the slabs, the energies and that rule together, and says nothing of any one energy's accuracy. The simpler comparisons of rates that are given here weren't tested themselves, and neither they nor the methods' agreement should be read as a forecast of whether or where a film grows. Each surface is one small, ideal patch, which is taken to stay as it is. A rate is that of the most reactive site that was found, however scarce, so a face with few such sites can seem as reactive as one with many. Steps, grain boundaries, dirt, later reactions, the precursor's decomposition in the gas and the growth of nuclei are left out, so a ratio of first steps' rates isn't a film's selectivity. This method's transition states missed our check against measurements: r²SCAN+rVV10 put 18 of 19, mostly of small molecules on silicon and metals, lower against the gas than experiments do, and was off by 0.38 eV on average (76% of their mean size, or 3.7 decades in a rate at 250 °C), and rev-vdW-DF2 by 0.30 eV (59%). A second check judged r²SCAN+rVV10's mean errors by pass marks that we fixed beforehand. Its measurements are mostly of small molecules, and its desorptions mostly of weakly bound ones, near 200 K. The 55 free-energy barriers to desorption from metals were 22% off, mostly too high, which passes, but is no better than guessing one value for all (rev-vdW-DF2 was 30% off, mostly too low, and misses). Without Au and Ag r²SCAN+rVV10's error is 32%, which would miss. The 31 on bare oxides and graphite were 18% off, which passes (rev-vdW-DF2 was 29% off, and misses). The 20 prefactors of desorption were 1.5 decades off, mostly too high, which only just passes, but is no better than guessing one value for all. The 16 free-energy barriers to a first reaction on metals were 26% off, mostly too low, which misses (rev-vdW-DF2 was 26% off, mostly too low, and misses). The 14 free-energy barriers to a layer's decomposition on metals were 51% off, mostly too high, which misses, and is no better than guessing one value for all (rev-vdW-DF2 was 50% off, and misses). The worst was four times too high, in a perfect layer that left its fragments no free site, and 3 more layers gave no value. The 10 chances that a precursor reacts at a collision were 4.2 decades off, too high in 8, which misses, and is no better than guessing one value for all (rev-vdW-DF2 was 4.0 decades off, too high in 8, and misses). About half of those references are our estimates from the dose that saturates a face, whereas the calculation is for its best site. The 12 chances that H₂ or CH₄ reacts at a collision with a metal were 1.6 decades off, too high in 12, which passes (rev-vdW-DF2 was 1.0 decades off, too high in 10, and passes). The 43 full layers' densities were 27% off, which misses. On metals the outcome was right for 42 of 43 molecules that react on heating, and 18 of 27 that leave whole, which misses. Another 5 of its slowest cases hadn't ended. No rate was checked for a precursor of Mo, Ru or Hf, on a native oxide, or for any precursor on a layer. ", "definitions": "Energies are electronic ones, in eV, with no zero-point term. A binding energy, a top and a reaction energy count from the surface and the molecule apart, and are negative where they lie lower. A reaction's top is its highest saddle, or what stands in for one, and its products may lie higher still. Its barrier is that top above the whole molecule's bound state, as it's given. No barrier was searched between that state and the gas or a path's start, so the desorption barrier is taken as the binding's size. A reaction's values are those of the site where its path was followed, and its product may lie lower at another. A table of the fastest reaction's rates takes each method's own fastest at each temperature. A star marks what is bound to the surface, and ·H a molecule or ligand that has taken up a hydrogen.", "rates": {"about": "Rates are by transition-state theory, from each named method's energies on r²SCAN+rVV10's structures, with a value for each temperature. The spread is the range of the methods' logarithms. rev-vdW-DF2 and optB88-vdW are close kin, so their agreement shows little. Gases are ideal, with their translation, rigid rotation, symmetry number and spin. Calculated vibrations are r²SCAN+rVV10's harmonic ones, of the whole molecule and of the surface's light atoms that it engages. A small imaginary one counts as real, and any under 50 cm⁻¹ is raised to that. Every site is taken to cover 0.2 nm², to match the calculated one, to ignore its neighbours and to trap each molecule that strikes it while it's empty. Desorption follows from that by detailed balance. “At once” marks a constant over kT/h, about 10¹³ s⁻¹, where this theory fails and no spread is given. A reaction's rate is how fast an unreacted site is converted for good, if that were its only reaction. A product can fall back until its by-product leaves, or until a further step uses it up, which is assumed to take a second. Only the time that a site spends unreacted is counted, so a rate can exceed that step's. A reaction with no barrier, whose product lies below the bound molecule, is taken straight from the gas, with no wait as that molecule, so its rate is an upper limit. An H atom that splits off an arriving molecule on a metal is assumed not to return. The rate includes the wait for a molecule, so it can't exceed the collisions, and methods that all reach that limit may still differ on the barrier. Tunnelling, other conformers and a weakly bound molecule's free gliding are left out, so the spread isn't the whole error. These are single steps on an ideal face, and not rates of growth.", "celsius": [150, 250, 350], "pressures_Pa": {"precursor": 10}}, "surfaces": {"Cu(111)": {"is": "bare Cu(111)", "work_function_eV": {"r²SCAN+rVV10": 4.94}}, "bare Al₂O₃": {"is": "bare amorphous Al₂O₃", "note": "This is one patch of 1.1 nm² of one glass, whose sites differ from each other and from other patches'.", "slab's_band_edges_from_the_vacuum_eV": {"r²SCAN+rVV10": {"highest_filled": -7.2, "lowest_empty": -2.87}, "HSE06-D3(BJ)": {"highest_filled": -8.03, "lowest_empty": -2.64}}}}, "precursor_on_the_clean_surfaces": {"Cu(111)": {"cell": "1.48 nm², 108 atoms before the gas, 3×3 k-points and 540 eV", "whole_molecule": {"held_by": "4 bonds between its Hf and the face's Cu and 2 bonds between its O and the face's Cu", "shortest_distances_Å": {"its Hf to the face's Cu": 2.94, "its O to the face's Cu": 2.05}, "its_most_stretched_bond": "Hf–O, by 10%", "bader_charge_of_the_bound_molecule_e": -0.1, "binding_energy_eV": {"r²SCAN+rVV10": -1.62, "rev-vdW-DF2": -0.87, "optB88-vdW": -1.29, "spread": "0.75 eV (46%)"}, "vibrations": "calculated", "desorption": {"log10_prefactor_per_second_at_250_C": 22.0, "log10_rate_constant_per_second": {"r²SCAN+rVV10": [2.8, 6.5, 8.9], "rev-vdW-DF2": [11.7, "at once", "at once"], "optB88-vdW": [6.7, 9.7, 11.6], "spread": [8.9, null, null]}}}, "fastest_reaction_by_r²SCAN+rVV10_at_250_C": {"equation": "Hf(OtBu)₄ → Hf(OtBu)₃* + OtBu*", "doubts": ["Some of these results are doubtful; see the notes after them."], "sort": "scission of its Hf–OtBu bond", "lengths_at_its_top_Å": {"Hf–O, parting": 3.09}, "bader_charge_of_the_gas's_atoms_at_its_end_e": -0.12, "barrier_eV": {"r²SCAN+rVV10": 0.59, "rev-vdW-DF2": 0.52, "optB88-vdW": 0.53, "spread": "0.07 eV (12%)"}, "top_eV": {"r²SCAN+rVV10": -1.03, "rev-vdW-DF2": -0.35, "optB88-vdW": -0.76, "spread": "0.68 eV (66%)"}, "reaction_energy_eV": {"r²SCAN+rVV10": -1.97, "rev-vdW-DF2": -1.26, "optB88-vdW": -1.66, "spread": "0.71 eV (36%)"}, "vibrations": "calculated", "log10_prefactor_per_second_at_250_C": 13.8, "notes_on_the_results": {"doubts": ["By r²SCAN+rVV10 at 250 °C its product mostly falls back, so its rate rests on the assumed further step, and would be higher if that is quicker, as when its parts move apart on the metal or one of them desorbs.", "On its path the molecule comes near its periodic image, so the values include that contact.", "Its reaction energy is that of a lower form of the product, to which no way was calculated."]}}, "log10_rate_of_the_fastest_reaction_per_site_per_second": {"r²SCAN+rVV10": [4.1, 3.0, 0.1], "rev-vdW-DF2": [-1.0, -3.8, -5.7], "optB88-vdW": [3.6, 0.0, -2.5], "spread": [5.1, 6.8, 5.8]}, "other_reactions": [{"equation": "Hf(OtBu)₄ → C₁₆H₃₅HfO₄* + H*, by C–H scission", "doubts": ["Some of these results are doubtful; see the notes after them."], "r²SCAN+rVV10": {"top_eV": -0.35, "reaction_energy_eV": -1.03}, "notes_on_the_results": {"doubts": ["Its reaction energy is that of a lower form of the product, to which no way was calculated."]}}]}, "bare Al₂O₃": {"cell": "1.11 nm², 99 atoms before the gas, 1×1 k-points and 540 eV", "doubts": ["Some of these results are doubtful; see the notes after them."], "whole_molecule": {"held_by": "1 bond between its Hf and the face's O and 2 bonds between its O and the face's Al", "shortest_distances_Å": {"its Hf to the face's O": 2.05, "its O to the face's Al": 1.82}, "its_most_stretched_bond": "Hf–O, by 14%", "bader_charge_of_the_bound_molecule_e": -0.15, "binding_energy_eV": {"r²SCAN+rVV10": -3.88, "rev-vdW-DF2": -3.36, "optB88-vdW": -4.0, "HSE06-D3(BJ)": -4.0, "ωB97M-V": -4.12, "spread": "0.76 eV (20%)"}, "vibrations": "calculated", "desorption": {"log10_prefactor_per_second_at_250_C": 23.3, "log10_rate_constant_per_second": {"r²SCAN+rVV10": [-21.4, -12.9, -7.1], "rev-vdW-DF2": [-15.2, -7.9, -2.9], "optB88-vdW": [-22.9, -14.0, -8.1], "HSE06-D3(BJ)": [-22.9, -14.0, -8.0], "ωB97M-V": [-24.2, -15.1, -9.0], "spread": [9.0, 7.2, 6.1]}}}, "fastest_reaction_by_r²SCAN+rVV10_at_250_C": {"equation": "Hf(OtBu)₄ → Hf(OtBu)₃* + OtBu*", "doubts": ["Some of these results are doubtful; see the notes after them."], "sort": "scission of its Hf–OtBu bond", "bader_charge_of_the_gas's_atoms_at_its_end_e": -0.26, "reaction_energy_eV": {"r²SCAN+rVV10": -4.83, "rev-vdW-DF2": -4.29, "optB88-vdW": -4.96, "HSE06-D3(BJ)": -4.97, "ωB97M-V": -5.1, "spread": "0.81 eV (17%)"}, "vibrations": "calculated", "notes_on_the_results": {"doubts": ["No barrier was found on the path to its product, so its rate is an upper limit.", "On its path the molecule comes near its periodic image, so the values include that contact."]}}, "log10_rate_of_the_fastest_reaction_per_site_per_second": {"r²SCAN+rVV10": [4.1, 4.0, 4.0], "rev-vdW-DF2": [4.1, 4.0, 4.0], "optB88-vdW": [4.1, 4.0, 4.0], "HSE06-D3(BJ)": [4.1, 4.0, 4.0], "ωB97M-V": [4.1, 4.0, 4.0], "spread": [0.0, 0.0, 0.0]}, "notes_on_the_results": {"doubts": ["The bound molecule comes within 2.2 Å of its periodic image, so its energy includes that contact."]}}}, "comparison": {"about": "These are calculated steps on ideal slabs, and no forecast of whether or where a film grows, even where the methods agree. A rule that we built on such steps called 22 of 50 published cases of selective deposition rightly (44%), where always saying “no selectivity” gets 25. What follows comes from the same states as the rates above. The precursor's uptake is how often an empty site gains it for at least a second. Where the bound molecule stays that long, every collision is assumed to count, less any that a calculated saddle before that state turns back. Otherwise it's the collisions times the chance of its likeliest reaction that leaves its central atom there. It has a range where a product can fall back or carry that atom off, or where the whole molecule, if it ignored its neighbours, would fill most sites but leaves within a second, as the further step that uses that state up takes a second or no time. Where r²SCAN+rVV10 has a by-product leave within that second, its calculated exit is the further step, and gives no range.", "log10_of_the_precursor's_uptake_on_Cu(111)_over_that_on_bare Al₂O₃": {"r²SCAN+rVV10": [0.0, -1.0, "-3.9 to -0.2"], "rev-vdW-DF2": [-5.1, "-7.8 to -4.9", "-9.7 to -5.4"], "optB88-vdW": [-0.5, "-4.0 to -1.0", "-6.5 to -2.1"], "spread": [5.1, 6.8, 5.8]}, "at_250_C": "By r²SCAN+rVV10, on Cu(111) the precursor is taken up by reacting (Hf(OtBu)₄ → Hf(OtBu)₃* + OtBu*), at about 10^3 s⁻¹. On bare Al₂O₃ the precursor binds by 3.9 eV and stays, and is assumed to be taken up at every collision, which is an upper limit, as any barrier on its way in is left out. Its calculated uptake is at least tenfold faster on bare Al₂O₃ by all 3 methods. It's over 1 s⁻¹ on both by r²SCAN+rVV10 and optB88-vdW."}, "run_times": {"about": "Measured hours of all the calculations that this pair draws on, most of which other records share. A card is a GPU.", "programs": ["dft", "dft", "PET-MAD-S 1.6.0", "dft-python", "simple-dftd3 1.7"], "r²SCAN+rVV10": {"core_hours": 2427.38}, "rev-vdW-DF2": {"core_hours": 96.83}, "optB88-vdW": {"core_hours": 129.08}, "HSE06-D3(BJ)": {"core_hours": 5.56}, "ωB97M-V": {"core_hours": 12.98, "card_hours": 0.01}, "searches, and other runs": {"core_hours": 294.89, "card_hours": 0.05}}}